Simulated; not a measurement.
{"material": "Pm-3m Sc₃InN(100) on P6/mmm YSi₂(10-10)", "family": "joints between two conductors", "design": {"substrate": "YSi2 P6/mmm", "film": "Sc3InN", "fit": 1}, "method": "One abrupt interface between two stoichiometric slabs in vacuum, at 0 K, with the film strained to the substrate. Indices are on the axes of each space group's standard setting. Each crystal was relaxed beforehand in r²SCAN+rVV10 in VASP. The learned potential PET-MAD ranked its faces and endings, and with D3 chose the arrangement, and but for magnetic metals and some other magnets set the film's thinning and inner displacements and each slab's far face, which DFT holds as they are. r²SCAN+rVV10 in our DFT code (PAW, 480 eV, dipole correction) relaxed up to 6 Å on each side of the interface, and the same atoms of each slab alone, for up to three pairs of endings. The values are those of the pair with the highest work of separation less the cost of its two cuts, which is the potential's less what the bare slabs gain in DFT.", "check_against_measurements": {"summary": "The works were compared with published values for 30 pairs. The 6 pairs of solid elements, whose values rest on estimated surface energies, were 0.27 J/m² off (root mean square), but the 24 of a metal on a carbide, nitride or boride, mostly measured as liquid drops and then raised by 28% (the median by which the solid metals' calculated surface energies exceed their liquids' measured surface tensions), were 1.3 J/m² too high on average, and their differences hardly beat predicting none (1.15 against 1.26 J/m²). The work functions of 41 faces, nearly all of elements, were 0.31 eV off, and 0.11 eV too low on average. Works between other compounds, and the distance, are unchecked. About a fifth of the library was added after this comparison: most of its magnets, ordered alloys and semimetals, every crystal of over 24 atoms, and those with Pr, Nd or a noble gas.", "properties": {"work of separation": {"bar": "missed, with an error in a change of 1.18 J/m², against a bar of 0.45 and 1.44 for predicting no change", "least_change_taken_as_resolved": "1.45 J/m²"}, "contact potential": {"bar": "missed, with an error in a change of 0.41 eV, against a bar of 0.30 and 0.82 for predicting no change", "least_change_taken_as_resolved": "0.45 eV"}}}, "warnings": ["Nothing tests how far the two crystals would react in time, or whether this interface could be grown. Other faces, endings or oxygen contents can give very different values."], "caution": "Some of these results are doubtful; see the notes after them.", "substrate": {"formula": "YSi2", "space_group": "P6/mmm", "lattice_lengths_A": [4.067, 4.067, 3.975], "face": "(10-10)", "cells_in_the_ending": 1, "outer_planes_before_relaxing": "Si, Y at 1.2 Å, Si at 2.3 Å", "on_the_relaxed_bare_face": "each element's outermost atom lies at a depth of 0.0 Å for Si and 1.1 Å for Y", "bare_work_function_eV": 4.57}, "film": {"formula": "Sc3InN", "space_group": "Pm-3m", "lattice_lengths_A": [4.453, 4.453, 4.453], "face": "(100)", "cells_in_the_ending": 1, "outer_planes_before_relaxing": "Sc₂N, ScIn at 2.2 Å", "on_the_relaxed_bare_face": "each element's outermost atom lies at a depth of 0.0 Å for Sc, 0.1 Å for N and 2.2 Å for In", "note": "The lattice lengths are the unstrained crystal's, and the bare levels the strained film's.", "bare_work_function_eV": 3.4}, "fit": "4 cells of Sc₃InN(100) on 5 of YSi₂(10-10), with [001] along [1-21-6], in 80.8 Å² and 120 atoms; the film is strained by +2.1% and −0.2% in the plane and −0.4% along its normal", "values": {"work_of_separation_J_per_m2": 2.56, "shortest_distance_across_A": 1.88, "contact_potential_eV": -1.18}, "standard_errors": {}, "definitions": {"work_of_separation_J_per_m2": "The energy to part the interface into two relaxed slabs, with the film still strained.", "shortest_distance_across_A": "The shortest distance between an atom of the substrate and one of the film.", "contact_potential_eV": "The film's work function less the substrate's, on the bare faces that join."}, "search": ["the learned potential PET-MAD, with D3's dispersion, relaxed 32 placings of 2 pairs of endings, and has a work of separation of 2.63 J/m² for this one", "YSi₂ ends, before relaxing and in one cell of its face, in Si, Y at 1.2 Å, Si at 2.3 Å", "Sc₃InN ends, before relaxing and in one cell of its face, in Sc₂N, ScIn at 2.2 Å"], "other_endings": ["in the same DFT with Sc₃InN ending in ScIn, Sc₂N at 2.2 Å, which ranks 0.80 J/m² behind: contact potential −0.97 eV and work of separation 1.76 J/m², with a bare work function of 3.61 eV for Sc₃InN and Sc–Si nearest across (its joined cell's furthest atom, of Si, moved 0.45 Å)"], "bonding": "shortest distance across 1.88 Å (N–Si, the film's atom first); contacts within 1.17 times their covalent radii and 0.7 Å of both atoms' shortest: N–Si 1.2 per nm² at 1.88 Å, Sc–Si 19.8 per nm² at 2.64–3.26 Å", "structure": {"cell_A": [[-7.951, 4.067, 0.0], [-3.975, -8.133, 0.0], [0.0, 0.0, 40.32]], "symbols": "Si Y Si Si Y Si Si Y Si Si Y Si Si Y Si Si Y Si Si Y Si Si Y Si Si Y Si Si Y Si Si Y Si Si Y Si Si Y Si Si Y Si Si Y Si Si Y Si Si Y Si Si Y Si Si Y Si Si Y Si Sc In Sc Sc N Sc In Sc Sc N Sc In Sc Sc N Sc In Sc Sc N Sc In Sc Sc N Sc In Sc Sc N Sc In Sc Sc N Sc In Sc Sc N Sc In Sc Sc N Sc In Sc Sc N Sc In Sc Sc N Sc In Sc Sc N", "substrate_atoms": 60, "positions_from_the_learned_potential_A": [[-5.96, -0.0, 7.19], [-7.95, -2.03, 8.27], [-5.96, -4.07, 9.47], [-5.96, -2.04, 10.67], [-7.95, -4.07, 11.87], [-5.96, -2.03, 12.98], [-5.96, -0.0, 14.16], [-7.96, -2.01, 15.25], [-6.01, -3.84, 16.54], [-6.09, -2.02, 18.3], [-7.98, -4.26, 18.82], [-5.75, 0.01, 20.52], [-9.94, -4.07, 7.19], [-7.95, 2.03, 8.27], [-5.96, -0.0, 9.47], [-5.96, 2.03, 10.67], [-7.95, -0.0, 11.87], [-5.96, 2.03, 12.98], [-9.94, -4.07, 14.16], [-7.92, 2.0, 15.27], [-5.97, -0.15, 16.51], [-5.92, 2.01, 17.57], [-7.95, 0.09, 18.7], [-6.37, 2.46, 20.36], [-1.99, -0.0, 7.19], [-3.97, -2.03, 8.27], [-9.94, -0.0, 9.47], [-1.99, -2.04, 10.67], [-3.98, -4.07, 11.87], [-1.99, -2.03, 12.98], [-1.99, -0.0, 14.16], [-3.98, -2.06, 15.25], [-9.99, -0.67, 16.84], [-2.01, -2.27, 17.52], [-4.07, -4.01, 18.72], [-1.94, -2.16, 20.1], [-5.96, -4.07, 7.19], [-7.95, -6.1, 8.27], [-1.99, -0.0, 9.47], [-5.96, -6.1, 10.67], [-3.98, -0.0, 11.87], [-5.96, -6.1, 12.98], [-5.96, -4.07, 14.16], [-7.96, -6.08, 15.26], [-1.98, -0.1, 16.42], [-5.92, -6.04, 17.43], [-3.86, -0.09, 18.49], [-6.06, -6.31, 19.75], [-9.94, -0.0, 7.19], [-3.97, -6.1, 8.27], [-9.94, -4.07, 9.47], [-9.94, -2.04, 10.67], [-0.0, -0.0, 11.87], [-9.94, -2.03, 12.98], [-9.94, -0.0, 14.16], [-3.99, -6.1, 15.22], [-9.9, -3.87, 16.55], [-9.93, -2.08, 19.05], [-8.01, 3.93, 18.5], [-3.78, -6.22, 20.52], [-8.63, -1.2, 33.13], [-7.64, -4.25, 33.04], [-9.62, -3.23, 30.98], [-6.64, -2.21, 30.98], [-8.63, -1.2, 30.97], [-8.63, -1.19, 28.77], [-7.63, -4.25, 28.73], [-9.62, -3.23, 26.56], [-6.64, -2.21, 26.56], [-8.63, -1.19, 26.56], [-8.65, -1.27, 24.33], [-7.64, -4.24, 24.32], [-9.62, -3.25, 21.78], [-6.72, -2.2, 21.81], [-8.64, -1.21, 22.25], [-4.65, -3.23, 33.13], [-3.66, -6.28, 33.04], [-5.64, -5.27, 30.98], [-2.66, -4.25, 30.98], [-4.65, -3.23, 30.97], [-4.65, -3.23, 28.77], [-3.66, -6.28, 28.73], [-5.64, -5.26, 26.56], [-2.66, -4.24, 26.56], [-4.65, -3.23, 26.56], [-4.66, -3.17, 24.33], [-3.66, -6.27, 24.37], [-5.59, -5.12, 22.15], [-2.6, -4.21, 21.9], [-4.73, -3.17, 22.22], [-6.64, 2.87, 33.13], [-5.65, -0.18, 33.04], [-7.63, 0.83, 30.98], [-4.65, 1.85, 30.98], [-6.64, 2.87, 30.97], [-6.64, 2.87, 28.77], [-5.64, -0.18, 28.73], [-7.63, 0.84, 26.56], [-4.65, 1.86, 26.56], [-6.64, 2.87, 26.56], [-6.63, 2.92, 24.29], [-5.65, -0.16, 24.39], [-7.66, 0.78, 22.16], [-4.37, 1.87, 21.96], [-6.66, 2.84, 22.17], [-2.67, 0.84, 33.13], [-1.67, -2.21, 33.04], [-3.66, -1.2, 30.98], [-0.68, -0.18, 30.98], [-2.66, 0.83, 30.97], [-2.66, 0.84, 28.77], [-1.67, -2.21, 28.73], [-3.66, -1.2, 26.56], [-0.68, -0.18, 26.56], [-2.66, 0.84, 26.56], [-2.63, 0.8, 24.38], [-1.68, -2.23, 24.34], [-3.74, -1.21, 21.98], [-0.8, -0.24, 21.87], [-2.64, 0.71, 22.34]], "relaxed_positions_A": [[-5.96, -0.0, 7.19], [-7.95, -2.03, 8.27], [-5.96, -4.07, 9.47], [-5.96, -2.04, 10.67], [-7.95, -4.07, 11.87], [-5.96, -2.03, 12.98], [-5.96, 0.0, 14.16], [-7.97, -2.03, 15.2], [-5.99, -3.76, 16.53], [-6.03, -1.92, 19.21], [-7.95, -4.19, 18.84], [-5.75, -0.0, 20.59], [-9.94, -4.07, 7.19], [-7.95, 2.03, 8.27], [-5.96, -0.0, 9.47], [-5.96, 2.03, 10.67], [-7.95, -0.0, 11.87], [-5.96, 2.03, 12.98], [-9.94, -4.07, 14.16], [-7.92, 2.01, 15.25], [-5.98, -0.2, 16.51], [-5.93, 2.0, 17.56], [-7.95, 0.11, 18.69], [-6.37, 2.51, 20.36], [-1.99, -0.0, 7.19], [-3.97, -2.03, 8.27], [-9.94, -0.0, 9.47], [-1.99, -2.04, 10.67], [-3.98, -4.07, 11.87], [-1.99, -2.03, 12.98], [-1.99, 0.0, 14.16], [-3.97, -2.02, 15.19], [-9.98, -0.75, 16.92], [-2.03, -2.28, 17.49], [-4.07, -3.99, 18.72], [-1.9, -2.15, 20.11], [-5.96, -4.07, 7.19], [-7.95, -6.1, 8.27], [-1.99, -0.0, 9.47], [-5.96, -6.1, 10.67], [-3.98, -0.0, 11.87], [-5.96, -6.1, 12.98], [-5.96, -4.07, 14.16], [-7.95, -6.08, 15.26], [-1.96, -0.08, 16.43], [-5.94, -6.0, 17.42], [-3.85, -0.09, 18.51], [-6.08, -6.28, 19.73], [-9.94, -0.0, 7.19], [-3.97, -6.1, 8.27], [-9.94, -4.07, 9.47], [-9.94, -2.04, 10.67], [-0.0, -0.0, 11.87], [-9.94, -2.03, 12.98], [-9.94, 0.0, 14.16], [-4.0, -6.09, 15.22], [-9.89, -3.93, 16.53], [-9.92, -2.06, 19.14], [-8.01, 3.96, 18.5], [-3.81, -6.21, 20.55], [-8.63, -1.21, 33.18], [-7.64, -4.26, 33.09], [-9.62, -3.25, 31.03], [-6.64, -2.23, 31.03], [-8.63, -1.22, 31.02], [-8.62, -1.21, 28.82], [-7.63, -4.26, 28.78], [-9.62, -3.24, 26.61], [-6.64, -2.23, 26.61], [-8.63, -1.21, 26.61], [-8.67, -1.24, 24.39], [-7.64, -4.25, 24.39], [-9.62, -3.2, 21.88], [-6.69, -2.21, 22.01], [-8.65, -1.22, 22.31], [-4.65, -3.25, 33.18], [-3.66, -6.3, 33.09], [-5.64, -5.28, 31.03], [-2.66, -4.26, 31.03], [-4.65, -3.25, 31.02], [-4.65, -3.24, 28.82], [-3.66, -6.29, 28.78], [-5.64, -5.28, 26.61], [-2.66, -4.26, 26.61], [-4.65, -3.24, 26.61], [-4.63, -3.2, 24.38], [-3.65, -6.3, 24.42], [-5.6, -5.16, 22.19], [-2.64, -4.2, 21.92], [-4.67, -3.2, 22.31], [-6.64, 2.85, 33.18], [-5.65, -0.2, 33.09], [-7.63, 0.82, 31.03], [-4.65, 1.84, 31.03], [-6.64, 2.85, 31.02], [-6.64, 2.86, 28.82], [-5.64, -0.19, 28.78], [-7.63, 0.82, 26.61], [-4.65, 1.84, 26.61], [-6.64, 2.86, 26.61], [-6.63, 2.89, 24.33], [-5.65, -0.19, 24.43], [-7.73, 0.79, 22.19], [-4.42, 1.86, 22.02], [-6.65, 2.8, 22.2], [-2.66, 0.82, 33.18], [-1.67, -2.23, 33.09], [-3.66, -1.21, 31.03], [-0.67, -0.2, 31.03], [-2.66, 0.82, 31.02], [-2.66, 0.82, 28.82], [-1.67, -2.23, 28.78], [-3.66, -1.21, 26.61], [-0.68, -0.19, 26.61], [-2.66, 0.82, 26.61], [-2.65, 0.79, 24.41], [-1.68, -2.23, 24.42], [-3.71, -1.22, 21.98], [-0.78, -0.24, 21.91], [-2.63, 0.76, 22.38]], "largest_force_eV_per_A": 0.032}, "notes_on_the_results": {"warnings": ["The joined cell has rearranged, moving an atom of Si in YSi₂ by 2.1 Å, and another search could end elsewhere.", "The crystals have begun to react or mix, and the values include that. These atoms have lost at least half of their shortest bonds to their own crystal, and are bonded to the other: 1 Si of YSi₂ (from Si to Sc)."]}, "run_times": ["structure search with the learned potential PET-MAD and D3 (120 atoms): 193 s on 16 vCPUs (AMD EPYC).", "r²SCAN+rVV10 relaxation of a slab in our DFT code, 5 runs (60 to 120 atoms): 21 to 289 s each on 16 vCPUs (AMD EPYC).", "r²SCAN+rVV10 single point of a slab in our DFT code, 5 runs (60 to 120 atoms): 39 to 216 s each on 16 vCPUs (AMD EPYC, Intel Xeon)."]}